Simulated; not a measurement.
{"material": "amorphous SiO₂/largely crystalline HfO₂ with an oxide layer of 50% Sn and 50% Sr", "family": "dipole layers between amorphous silica and largely crystalline hafnia", "design": {"dopant": "Sr", "codopant": "Sn", "share": 50}, "added_cations_1e14_per_cm2": {"Sn": 3.63, "Sr": 3.63}, "method": "Learned potentials made this structure. NEP89 quenched the two films, and PET-MAD relaxed them, and then, with every mass set to 25 u, melted the middle of the stack at 5000 K, held it at 3200 K for 4.5 ps, cooled it to 1400 K in 9 ps and then to 100 K, and relaxed it. r²SCAN at 500 eV (PAW, Γ point, dipole correction) then relaxed it for up to 12 steps, towards 0.12 eV/Å. Atoms tagged 0 stayed where the potentials put them, and those tagged 2 moved as one body. The undoped stacks' and crystalline oxides' values were calculated beforehand in the DFT code, with the same PAW files. A threshold shift is the vacuum step of a blank, which is the same stack with a layer of HfO₂, less this stack's.", "check_against_measurements": "This method missed its check: for six elements, differences between mean shifts were 0.32 V off, where 0.25 was allowed and predicting no change gives 0.44. That supports a large change's direction, and not its size. The other quantities are unchecked. No measured shift was compared for Sn. Measured with Sr alone, in other stacks: the most negative of five caps of unknown dose (Kirsch et al., Applied Physics Letters, 2008), whose shifts were 0.25 to 0.6 V in size (Sivasubramani et al., VLSI Symposium 2007).", "limits": "There is no silicon channel, gate metal or fixed charge, and the layer was put at the interface by hand. The potentials have no explicit long-range electrostatics. PET-MAD's energies favour large dipoles more than r²SCAN's do, so it probably exaggerates differences between layers. The slab's free faces can set its gap. The melt's height is fixed by an assumed volume for each oxide, which the added thickness mostly repeats.", "note": "This is one small glass. Its step scatters from glass to glass by 0.6 to 1.2 V, depending on the layer, so only the mean of many is a prediction. A state's shares are as the DFT code divides it among the atoms, and another division would give other shares.", "zero_of_the_shifts": "The blank only adds HfO₂ to HfO₂, which should shift nothing, yet its vacuum step lies 0.26 ± 0.05 V from that of the stack with no layer, for an unknown cause. So the zero of these shifts is unsure by about that much, and those from the blank were mostly more negative than the measured ones.", "threshold_shift_of_all_cells_V": {"mean": -0.624, "standard_error": 0.077, "cells": 123, "mean_from_the_stack_with_no_layer": -0.378}, "r2SCAN": {"vacuum_step_hafnia_less_silica_eV": -1.05, "slab_gap_eV": 2.779, "highest_filled_state_shares": {"O": 0.94, "Si": 0.0, "Hf": 0.05, "Sr": 0.0, "Sn": 0.0}, "lowest_empty_state_shares": {"O": 0.59, "Si": 0.04, "Hf": 0.02, "Sr": 0.03, "Sn": 0.33}, "threshold_shift_V": -0.339, "largest_force_left_eV_per_angstrom": 0.077, "dopants": {"Sn": {"effective_coordination_number": 4.8, "oxygen_bond_angstrom": 2.026, "share_of_its_oxygens_on_Si": 0.47, "share_of_its_oxygens_on_Hf": 0.41}, "Sr": {"effective_coordination_number": 5.93, "oxygen_bond_angstrom": 2.596, "share_of_its_oxygens_on_Si": 0.44, "share_of_its_oxygens_on_Hf": 0.64}}, "Si_O_Si_bridges": 41, "oxygens_on_one_Si": 14, "O_O_bonds": 0}, "structure_from_the_learned_potentials": {"cell_angstrom": [10.5, 10.5, 29.0], "elements": "O O O Si O O Si Si O O O O O O Si O O Si Si O O O Si O O Si Si Si Si O O O Si Si O O O O O O O O O Si O Si O O O O O O Si Si Si O Si O Si O Si O O Si O Si Si O O O O O O O Hf O O O Hf O O O Hf O O O O Hf Hf Hf O Hf Hf Hf O Hf Hf O Hf O Hf Hf O O O Hf Hf O O O O O Hf O O O Hf O O O Hf Hf O Hf O Hf Hf O O O O O O O O O Hf O O O O O O O Sr Sn O Sn O O O Sr Sr O O O O Sn Sn O O Sr O O", "tags": "00101011101100111000011000001111010101111000110011001100011111110000110021212221121112122211212111211121221221111212221222212111111222112222121211111111111111111111", "positions_angstrom": [[1.993, 1.491, 8.78], [4.124, 2.274, 7.384], [6.836, 9.324, 11.519], [9.264, 4.665, 5.859], [8.919, 9.032, 9.949], [5.684, 2.677, 5.352], [4.388, 9.844, 9.416], [1.174, 6.005, 14.268], [7.971, 0.851, 10.176], [8.797, 4.752, 7.414], [1.438, 6.316, 12.608], [1.095, 5.81, 9.748], [2.145, 7.383, 7.844], [10.11, 0.345, 8.536], [6.392, 5.152, 10.601], [6.513, 0.49, 15.762], [3.687, 3.379, 9.586], [0.971, 0.713, 7.773], [4.201, 2.12, 5.778], [4.209, 0.537, 5.416], [8.827, 8.846, 5.869], [1.31, 4.513, 14.844], [8.692, 10.367, 9.099], [0.707, 1.694, 6.49], [6.186, 9.282, 5.848], [2.077, 8.446, 6.611], [9.853, 7.606, 6.179], [4.667, 9.713, 6.236], [3.756, 3.718, 11.145], [10.465, 9.496, 12.337], [7.425, 4.357, 11.585], [6.634, 4.64, 9.078], [0.854, 7.152, 8.808], [8.892, 3.682, 11.295], [7.365, 2.613, 7.483], [2.977, 9.876, 10.097], [4.688, 10.034, 7.825], [4.07, 2.458, 12.077], [8.909, 2.688, 12.618], [0.754, 8.179, 10.118], [4.332, 0.414, 13.739], [10.065, 7.369, 7.805], [2.804, 2.816, 5.205], [7.881, 3.848, 8.4], [4.921, 4.862, 11.209], [5.076, 1.699, 13.108], [1.689, 9.894, 7.216], [1.978, 3.761, 7.482], [2.288, 4.237, 11.525], [5.018, 8.376, 9.885], [3.549, 8.567, 5.936], [7.71, 10.076, 7.872], [9.962, 8.549, 11.07], [1.105, 5.302, 11.313], [2.926, 2.761, 8.351], [8.186, 3.61, 5.186], [1.425, 3.113, 6.096], [6.784, 6.703, 10.701], [6.658, 0.364, 11.003], [5.104, 7.611, 12.477], [5.953, 8.014, 11.138], [6.452, 1.3, 12.291], [5.677, 2.79, 14.149], [7.571, 1.405, 16.576], [9.304, 6.249, 5.443], [7.235, 2.443, 5.861], [7.643, 9.903, 6.262], [7.726, 0.898, 5.57], [8.824, 3.366, 9.685], [10.187, 4.594, 11.554], [0.268, 4.088, 5.526], [0.856, 7.983, 5.627], [8.271, 4.88, 23.761], [6.718, 4.516, 19.596], [1.727, 3.127, 23.385], [2.832, 10.432, 19.073], [8.269, 1.381, 23.757], [0.255, 10.129, 22.0], [9.642, 8.378, 22.286], [3.002, 4.809, 17.115], [10.147, 6.396, 14.554], [0.253, 3.13, 21.998], [4.624, 10.252, 15.732], [7.547, 8.108, 14.458], [9.58, 4.696, 20.202], [2.978, 10.135, 21.802], [6.811, 9.16, 19.5], [1.728, 10.128, 23.388], [1.728, 6.627, 23.381], [6.978, 6.628, 23.389], [0.005, 6.997, 17.525], [0.801, 3.34, 19.813], [4.394, 8.38, 22.284], [1.153, 9.876, 19.93], [3.022, 8.38, 23.754], [8.369, 10.292, 19.525], [6.269, 6.443, 19.663], [5.106, 9.662, 17.605], [6.974, 3.128, 23.386], [1.424, 7.92, 20.021], [8.172, 3.312, 19.238], [1.265, 3.85, 16.76], [0.579, 1.379, 23.814], [5.36, 6.544, 17.909], [3.022, 4.878, 23.752], [9.641, 1.378, 22.286], [2.177, 0.848, 17.307], [5.83, 8.382, 23.814], [5.504, 3.127, 21.996], [0.633, 9.898, 17.953], [7.729, 1.559, 19.937], [2.501, 9.82, 15.95], [4.864, 10.015, 19.481], [2.98, 6.63, 21.798], [4.746, 1.347, 20.185], [5.506, 6.63, 21.999], [4.389, 1.378, 22.286], [0.581, 4.881, 23.811], [1.419, 5.279, 19.566], [8.229, 10.129, 21.803], [6.977, 10.128, 23.386], [9.64, 4.879, 22.286], [8.272, 8.378, 23.759], [3.938, 6.477, 16.4], [0.581, 8.376, 23.812], [2.955, 6.643, 19.558], [10.077, 6.717, 19.389], [5.034, 8.143, 15.433], [8.444, 2.16, 15.339], [10.495, 1.29, 20.139], [7.135, 2.659, 17.538], [8.228, 6.628, 21.803], [0.256, 6.628, 21.992], [5.83, 4.878, 23.811], [8.358, 0.29, 17.522], [8.097, 6.773, 18.9], [4.393, 4.878, 22.282], [5.828, 1.378, 23.812], [2.975, 3.124, 21.799], [3.02, 1.38, 23.762], [4.348, 5.258, 20.13], [8.226, 3.132, 21.802], [9.652, 8.721, 20.117], [5.508, 10.13, 21.993], [2.691, 8.86, 12.109], [1.146, 8.368, 16.573], [7.494, 5.344, 14.206], [7.522, 3.414, 13.988], [2.092, 2.675, 18.452], [1.124, 2.03, 16.029], [4.719, 5.563, 14.833], [7.185, 8.436, 16.966], [4.67, 3.229, 18.54], [5.368, 0.49, 10.069], [2.723, 7.552, 17.707], [10.284, 9.164, 15.191], [4.408, 8.117, 20.182], [6.038, 6.808, 14.105], [9.39, 8.015, 13.787], [10.14, 3.523, 18.114], [3.957, 1.4, 16.745], [10.326, 1.005, 14.24], [2.119, 7.057, 15.133], [9.281, 7.336, 11.902]]}, "structure_after_r2SCAN": {"cell_angstrom": [10.5, 10.5, 29.0], "elements": "O O O Si O O Si Si O O O O O O Si O O Si Si O O O Si O O Si Si Si Si O O O Si Si O O O O O O O O O Si O Si O O O O O O Si Si Si O Si O Si O Si O O Si O Si Si O O O O O O O Hf O O O Hf O O O Hf O O O O Hf Hf Hf O Hf Hf Hf O Hf Hf O Hf O Hf Hf O O O Hf Hf O O O O O Hf O O O Hf O O O Hf Hf O Hf O Hf Hf O O O O O O O O O Hf O O O O O O O Sr Sn O Sn O O O Sr Sr O O O O Sn Sn O O Sr O O", "tags": "00101011101100111000011000001111010101111000110011001100011111110000110021212221121112122211212111211121221221111212221222212111111222112222121211111111111111111111", "positions_angstrom": [[1.993, 1.491, 8.78], [4.124, 2.274, 7.384], [6.838, 9.319, 11.528], [9.264, 4.665, 5.859], [8.89, 8.974, 9.867], [5.684, 2.677, 5.352], [4.454, 9.811, 9.406], [1.012, 6.107, 14.088], [8.023, 0.822, 10.21], [8.797, 4.752, 7.414], [1.342, 6.406, 12.464], [1.05, 5.785, 9.683], [2.145, 7.383, 7.844], [10.11, 0.345, 8.536], [6.396, 5.158, 10.592], [6.258, 0.583, 15.501], [3.663, 3.504, 9.523], [0.971, 0.713, 7.773], [4.201, 2.12, 5.778], [4.209, 0.537, 5.416], [8.827, 8.846, 5.869], [1.211, 4.623, 14.633], [8.696, 10.35, 9.09], [0.707, 1.694, 6.49], [6.186, 9.282, 5.848], [2.077, 8.446, 6.611], [9.853, 7.606, 6.179], [4.667, 9.713, 6.236], [3.736, 3.779, 11.089], [10.349, 9.51, 12.248], [7.423, 4.314, 11.54], [6.648, 4.664, 9.069], [0.854, 7.152, 8.808], [8.901, 3.648, 11.244], [7.365, 2.613, 7.483], [3.09, 9.768, 10.175], [4.688, 10.034, 7.825], [4.019, 2.436, 11.891], [8.866, 2.66, 12.545], [0.759, 8.192, 10.08], [4.179, 0.426, 13.512], [10.065, 7.369, 7.805], [2.804, 2.816, 5.205], [7.881, 3.848, 8.4], [4.931, 4.881, 11.206], [4.984, 1.715, 12.974], [1.689, 9.894, 7.216], [1.978, 3.761, 7.482], [2.289, 4.302, 11.516], [5.218, 8.371, 9.683], [3.549, 8.567, 5.936], [7.71, 10.076, 7.872], [9.941, 8.528, 10.995], [1.074, 5.314, 11.247], [2.926, 2.761, 8.351], [8.186, 3.61, 5.186], [1.425, 3.113, 6.096], [6.811, 6.689, 10.768], [6.679, 0.356, 10.998], [4.956, 7.666, 12.286], [5.96, 8.028, 11.053], [6.425, 1.313, 12.267], [5.508, 2.862, 13.99], [7.313, 1.492, 16.324], [9.304, 6.249, 5.443], [7.235, 2.443, 5.861], [7.643, 9.903, 6.262], [7.726, 0.898, 5.57], [8.832, 3.335, 9.644], [10.19, 4.555, 11.509], [0.268, 4.088, 5.526], [0.856, 7.983, 5.627], [7.909, 5.051, 23.472], [6.413, 4.679, 19.28], [1.365, 3.298, 23.096], [2.541, 10.554, 18.808], [7.907, 1.551, 23.468], [-0.106, 10.299, 21.711], [9.28, 8.548, 21.997], [2.74, 4.986, 16.949], [9.966, 6.412, 14.38], [-0.108, 3.3, 21.709], [4.373, 10.343, 15.532], [7.327, 8.103, 14.265], [9.254, 4.848, 19.915], [2.616, 10.306, 21.513], [6.504, 9.29, 19.279], [1.366, 10.299, 23.098], [1.366, 6.797, 23.092], [6.616, 6.798, 23.1], [-0.256, 7.137, 17.284], [0.489, 3.486, 19.558], [4.032, 8.551, 21.994], [0.85, 10.034, 19.669], [2.66, 8.551, 23.464], [8.048, 10.443, 19.281], [5.975, 6.614, 19.406], [4.865, 9.77, 17.371], [6.612, 3.298, 23.097], [1.111, 8.086, 19.734], [7.86, 3.472, 18.935], [1.006, 3.991, 16.544], [0.217, 1.55, 23.524], [5.114, 6.716, 17.634], [2.66, 5.048, 23.462], [9.28, 1.549, 21.997], [1.919, 0.999, 17.057], [5.469, 8.552, 23.525], [5.142, 3.298, 21.706], [0.359, 10.064, 17.684], [7.395, 1.72, 19.634], [2.216, 9.982, 15.648], [4.567, 10.169, 19.231], [2.618, 6.8, 21.508], [4.399, 1.51, 19.902], [5.144, 6.8, 21.71], [4.027, 1.548, 21.997], [0.219, 5.052, 23.522], [1.1, 5.426, 19.301], [7.868, 10.299, 21.513], [6.615, 10.299, 23.096], [9.278, 5.049, 21.997], [7.91, 8.549, 23.47], [3.679, 6.61, 16.166], [0.219, 8.546, 23.523], [2.631, 6.787, 19.284], [9.772, 6.861, 19.13], [4.781, 8.249, 15.175], [8.26, 2.199, 15.136], [10.15, 1.454, 19.86], [6.859, 2.774, 17.236], [7.866, 6.799, 21.514], [-0.106, 6.798, 21.703], [5.468, 5.049, 23.521], [8.069, 0.38, 17.281], [7.802, 6.921, 18.624], [4.031, 5.049, 21.992], [5.466, 1.548, 23.523], [2.613, 3.294, 21.509], [2.658, 1.55, 23.472], [4.042, 5.43, 19.854], [7.864, 3.302, 21.512], [9.334, 8.869, 19.835], [5.146, 10.3, 21.704], [2.672, 8.927, 12.269], [0.889, 8.519, 16.362], [7.247, 5.366, 14.086], [7.369, 3.449, 13.804], [1.798, 2.814, 18.209], [0.877, 2.184, 15.79], [4.409, 5.656, 14.587], [6.954, 8.54, 16.73], [4.396, 3.382, 18.278], [5.419, 0.487, 10.031], [2.473, 7.726, 17.445], [9.975, 9.217, 15.031], [4.073, 8.276, 19.902], [5.808, 6.832, 13.934], [9.177, 8.023, 13.638], [9.853, 3.679, 17.834], [3.706, 1.52, 16.502], [10.172, 1.021, 14.032], [1.899, 7.234, 14.906], [9.252, 7.297, 11.782]]}, "run_times": ["melt and quench of 2 cells with the learned potential PET-MAD, 64 runs (164 atoms): 2,154 to 6,388 s each on 4 vCPUs (AMD EPYC, Intel Xeon).", "r²SCAN relaxation, 127 runs (164 atoms): 113 to 1,072 s each on 16 vCPUs (AMD EPYC, Intel Xeon).", "HSE06 single point, 3 runs (164 atoms): 432 to 1,224 s each on 16 vCPUs (AMD EPYC, Intel Xeon)."]}